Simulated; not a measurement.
{"subject": "Segregation of Al to the coincidence interface of Cu(111) with N-terminated WC-type TaN(0001)", "series": ["Guests at the coincidence interface of Cu(111) with N-terminated WC-type TaN(0001), in which the guest changes", "Al at the interfaces of Cu (fcc), in which the other material or the faces that meet changes"], "method": "Plane-wave PAW r²SCAN, at a cutoff of 510 eV, with no spin–orbit coupling, zero-point energy or entropy. The periodic cell has 147 sites and one guest for every 0.66 nm² of the interface, 8.8 Å from its images. Its size is fixed, and its second interface, whose atoms are held, is 14.0 Å away across the Cu. The learned potential PET-MAD proposed forms at the interface from 19 starts. r²SCAN relaxed 4 of those forms, mostly the likeliest to be lowest. The perfect crystal, in a cell of 108 sites, was searched likewise. The starts had the guest both on sites and in holes, and an atom that it replaces goes to the perfect crystal. A guest beside a vacancy wasn't tried, and a large one may lie lower there. Nor was it tried on the sites of the TaN or inside that, where it may lie lower. Relaxations ran to 0.015 eV/Å, looser than the program's default, on 6 k-points with a Gaussian smearing of 0.25 eV. Each energy is a single point on 35 k-points, at a smearing of 0.15 eV, with a search for lower electronic states, extrapolated to no smearing. In those the program solves a few k-points and interpolates to the rest, which isn't its default, and the search's trials take a coarser mesh. The other cells' meshes are about as dense. The other methods are such single points on r²SCAN's lowest structures, scaled to their own volume of Cu: PBEsol (480 eV, lengths × 0.9964) and RPBE (480 eV, lengths × 1.0269). Neighbours are an element's atoms up to 1.25 times as far as its nearest. A segregation energy is a form's energy less that of the guest's lowest form in the perfect crystal, so a negative one means that the interface binds it. Whether the guest would dissolve or precipitate isn't tested.", "known_errors": "In our tests on 6 cases at interfaces, twice the area moved the lowest segregation energy by 0.04 eV on average (8% of the mean size, and at most 0.11 eV), and the change in the work of separation by 0.07 eV on average (8% of the mean size, and at most 0.18 eV). Harder searches on other potentials found a form over 0.05 eV lower, in the bulk or at the interface, in none of 20 random cases, and on the faces in 4 of 20. None of those tests had a compound wire or SiO2. ", "lab_check": "Too few measurements could be compared to pass or fail our segregation energies at interfaces. Against the only one, a loosely measured enthalpy at Al's interface with Al₂O₃, r²SCAN bound the guest too weakly, by 57% of the measured size.", "clean_interface": {"method": "r²SCAN", "surface_cells_of_wire_and_partner": [4, 3], "angle_between_their_shortest_lattice_vectors_deg": 30.0, "wire_strain_percent": 0, "partner_principal_strains_percent": [-0.6, -0.6], "wire_thickness_A": 14.0, "partner_thickness_A": 9.9, "wire_atoms_in_a_full_layer": 12, "wire_atoms_added_at_the_interface": 0, "wires_outer_layers": [{"atoms": 12, "spacing_from_the_partners_first_layer_A": 1.65}], "pairs_across_the_interface": {"Cu-N": {"shortest_A": 1.88, "within_2.44_A": {"pairs_per_nm2": 31.6, "mean_A": 2.1}}, "Cu-Ta": {"shortest_A": 2.92, "within_3.62_A": {"pairs_per_nm2": 40.6, "mean_A": 3.34}}}, "work_of_parting_one_layer_within_the_wire_J_m2": 3.32, "found_by": "learned potentials' searches over translations and the number of the wire's atoms, with the lowest forms relaxed in r²SCAN. The orientation and termination were chosen, and the interface was kept sharp."}, "in_the_perfect_crystal": [{"form": "in place of Cu", "r²SCAN": {"site_without_the_guest": {"neighbours": "12 Cu at a mean 2.53 Å", "Voronoi_volume_A3": 11.4}, "guest_to_neighbours_A": {"Cu": [2.54, 2.54, 2.54, 2.54, 2.54, 2.54, 2.54, 2.54, 2.54, 2.54, 2.55, 2.55]}, "guest_Voronoi_volume_A3": 11.7, "largest_move_of_the_host_A": 0.02, "guest_Bader_charge_e": 1.75, "guest_Hirshfeld_moment_muB": 0.0}, "PBEsol": {"guest_Hirshfeld_moment_muB": 0.0}, "RPBE": {"guest_Hirshfeld_moment_muB": 0.0}}], "at_the_interface": [{"form": "in place of Cu, 0.8 Å from the plane", "such_places_per_nm2": 13.55, "r²SCAN": {"site_without_the_guest": {"neighbours": "2 N at a mean 2.13 Å, 9 Cu at a mean 2.54 Å and 3 Ta at a mean 3.39 Å", "Voronoi_volume_A3": 10.9}, "guest_to_neighbours_A": {"N": [1.95, 1.95], "Cu": [2.53, 2.56, 2.57, 2.58, 2.59, 2.6, 2.65, 2.69, 2.71]}, "guest_Voronoi_volume_A3": 10.7, "largest_move_of_the_host_A": 0.09, "guest_Bader_charge_e": 2.09, "guest_Hirshfeld_moment_muB": 0.0, "segregation_energy_eV": -0.68}, "PBEsol": {"guest_Hirshfeld_moment_muB": 0.0}, "RPBE": {"guest_Hirshfeld_moment_muB": 0.0}}, {"form": "in place of Cu, 1.0 Å from the plane (the tightest site)", "such_places_per_nm2": 4.52, "r²SCAN": {"site_without_the_guest": {"neighbours": "1 N at a mean 1.88 Å and 9 Cu at a mean 2.50 Å", "Voronoi_volume_A3": 10.5}, "guest_to_neighbours_A": {"N": [1.82], "Cu": [2.45, 2.45, 2.45, 2.5, 2.5, 2.5, 2.6, 2.6, 2.6]}, "guest_Voronoi_volume_A3": 10.6, "largest_move_of_the_host_A": 0.03, "guest_Bader_charge_e": 1.97, "guest_Hirshfeld_moment_muB": 0.0, "segregation_energy_eV": -0.31}}, {"form": "in place of Cu, 2.9 Å from the plane", "such_places_per_nm2": 13.55, "r²SCAN": {"site_without_the_guest": {"neighbours": "12 Cu at a mean 2.53 Å", "Voronoi_volume_A3": 11.4}, "guest_to_neighbours_A": {"Cu": [2.44, 2.52, 2.52, 2.53, 2.53, 2.53, 2.54, 2.56, 2.57, 2.57, 2.57, 2.6]}, "guest_Voronoi_volume_A3": 11.6, "largest_move_of_the_host_A": 0.02, "guest_Bader_charge_e": 1.82, "guest_Hirshfeld_moment_muB": 0.0, "segregation_energy_eV": 0.0}}, {"form": "in place of Cu, 2.8 Å from the plane (the roomiest site)", "such_places_per_nm2": 4.52, "r²SCAN": {"site_without_the_guest": {"neighbours": "12 Cu at a mean 2.54 Å", "Voronoi_volume_A3": 11.5}, "guest_to_neighbours_A": {"Cu": [2.53, 2.53, 2.53, 2.54, 2.54, 2.54, 2.56, 2.56, 2.56, 2.58, 2.58, 2.58]}, "guest_Voronoi_volume_A3": 11.7, "largest_move_of_the_host_A": 0.02, "guest_Bader_charge_e": 1.78, "guest_Hirshfeld_moment_muB": 0.0, "segregation_energy_eV": 0.01}}], "lowest_form": {"segregation_energy_eV": {"r²SCAN": -0.68, "PBEsol": -0.69, "RPBE": -0.58}, "agreement": "The methods agree on the sign. In r²SCAN, PBEsol and RPBE the interface binds the guest. They span 0.11 eV, or 16% of the largest."}, "cohesion": {"method": "The cell is parted between its two materials by 13 Å of vacuum, with a dipole correction, and relaxed. The change in the work of separation is the guest's energy on the faces less that in its lowest form at the interface (Rice and Wang's measure), so a positive one strengthens it and a negative one embrittles it. This is ideal brittle parting, with no plasticity, and it matters only as far as the guest gathers there. r²SCAN relaxed 3 of the potential's forms on the faces. The two materials stay joined at the cell's second interface.", "lab_check": "This sort missed its lab check, of the sign of a guest's effect on adhesion. With the guest in the lowest form that counted on either face, r²SCAN (in some cases r²SCAN+rVV10) had the right sign in 12 of 13 cases where it lowers a measured adhesion, and in 6 of 11 where it raises one (3 of 11 before we found values on oxides' faces unsound, and stopped counting them). With the guest kept on the wire's face those were 9 of 13 and 9 of 11. Most of the measurements are loose, and a bare face can be far more reactive than a real one.", "doubts": ["Some of these results are doubtful; see the notes after them."], "with_the_guest_on_the_face_of_the_wire": {"form": "in place of Cu, 0.1 Å beyond the outermost plane of the face of Cu", "r²SCAN": {"site_without_the_guest": {"neighbours": "9 Cu at a mean 2.52 Å"}, "guest_to_neighbours_A": {"Cu": [2.54, 2.54, 2.54, 2.54, 2.54, 2.54, 2.63, 2.63, 2.63]}, "largest_move_of_the_host_A": 0.02, "guest_Bader_charge_e": 1.37, "guest_Hirshfeld_moment_muB": 0.0, "change_in_work_function_eV": 0.01, "segregation_energy_eV": -0.18}, "PBEsol": {"guest_Hirshfeld_moment_muB": 0.0}, "RPBE": {"guest_Hirshfeld_moment_muB": 0.0}, "change_in_work_of_separation_eV_per_guest": {"r²SCAN": 0.49, "PBEsol": 0.5, "RPBE": 0.56}, "at_this_coverage": {"r²SCAN": {"J_m2": 0.12, "percent_of_the_clean_work": 5.0}}, "agreement": "The methods agree on the sign. In r²SCAN, PBEsol and RPBE it raises the work of this parting, which isn't the easiest. They span 0.07 eV, or 13% of the largest."}, "with_the_guest_on_the_face_of_the_other_material": {"form": "added, 1.1 Å beyond the outermost plane of the face of TaN", "r²SCAN": {"guest_to_neighbours_A": {"N": [1.85, 1.85, 1.85]}, "largest_move_of_the_host_A": 0.18, "guest_Bader_charge_e": 2.09, "guest_Hirshfeld_moment_muB": 0.38, "change_in_work_function_eV": -1.31}, "PBEsol": {"guest_Hirshfeld_moment_muB": 0.0}, "RPBE": {"guest_Hirshfeld_moment_muB": 0.23}, "change_in_work_of_separation_eV_per_guest": {"r²SCAN": -0.54, "PBEsol": -0.35, "RPBE": 0.03}, "at_this_coverage": {"r²SCAN": {"J_m2": -0.13, "percent_of_the_clean_work": -5.5}}}, "notes_on_the_results": {"doubts": ["So its faces are metastable, and the value of a guest that disturbs them is unsure by up to about 1.1 eV."]}}, "structure": {"about": "The lowest form at the interface, relaxed in r²SCAN, in Å, from the guest outwards. The interface is normal to z.", "cell": [[7.585, 4.379, 0.0], [-7.585, 4.379, 0.0], [0.0, 0.0, 23.935]], "atoms": "Al 0.00 0.00 0.00; N 1.23 0.68 1.35; N -1.21 -0.73 1.34; Cu 1.26 -2.16 -0.38; Cu -1.26 2.20 -0.39; Cu -2.56 0.06 -0.21; Cu 1.23 2.25 -0.21; Cu -1.34 -2.21 -0.20; Cu 2.59 0.06 -0.20; Cu 1.26 0.74 -2.21; Cu -0.02 -1.44 -2.27; Cu -1.25 0.72 -2.29; Ta 0.43 -0.76 2.70; N -1.25 2.16 1.49; N 1.26 -2.18 1.50; Ta 0.43 2.18 2.65; Ta -2.11 0.71 2.65; Cu -2.53 -1.43 -2.31; Cu 2.53 -1.43 -2.31; Cu 0.00 2.96 -2.31; Ta 2.94 0.71 2.64; Ta -2.10 -2.20 2.64; N 1.27 3.64 1.38; N -3.79 0.71 1.39; N 3.79 -0.75 1.38; Cu 0.02 -4.31 -0.18; Cu 3.74 -2.18 -0.18; N 1.27 0.72 4.14; N -1.27 -0.75 4.14; Cu -3.80 -2.18 -0.39; Cu -1.27 -3.64 -2.25; Cu -3.80 0.75 -2.25; Cu 2.51 2.93 -2.32; Cu 3.81 0.73 -2.31; Ta 2.96 -2.20 2.64; Ta 0.42 -3.67 2.64; Cu 1.26 -0.72 -4.34; Cu 0.01 1.46 -4.34; Cu -1.26 -0.72 -4.36; N 3.80 2.17 1.49; N -1.26 2.17 4.14; N 1.27 -2.21 4.15; Cu -5.04 -0.01 -0.18; Cu 5.09 -0.05 -0.18; Cu 0.00 -2.91 -4.34; Cu 2.52 1.46 -4.35; Cu -2.53 1.46 -4.35; Ta -4.63 -0.75 2.64; Ta 0.42 -0.74 5.56; N 1.27 3.63 4.13; N -3.79 0.72 4.13; N 3.79 -0.74 4.13; Cu 5.03 -1.45 -2.31; Cu -2.52 -2.91 -4.36; Cu 2.53 -2.91 -4.35; Cu -3.80 -0.72 -4.36; Cu 3.79 -0.72 -4.37; Ta 0.42 2.18 5.56; Ta -2.11 0.72 5.56; N 3.80 2.17 4.13; Ta 5.48 -0.74 2.64; Ta 2.95 0.72 5.55; Ta -2.11 -2.21 5.55; Cu 0.00 0.00 -6.41; N 6.33 0.72 1.39; Ta 2.95 -2.20 5.56; Ta 0.42 -3.66 5.56; Cu -6.31 0.72 -2.30; Cu 2.52 0.00 -6.41; Cu 1.26 -2.19 -6.41; Cu -1.26 -2.19 -6.41; Cu 1.26 2.19 -6.42; Cu -2.53 0.00 -6.42; Cu -1.26 2.19 -6.42; N 1.27 0.72 6.98; N -1.27 -0.74 6.98; Ta -4.63 -0.74 5.55; N -1.26 2.18 6.97; N 1.27 -2.20 6.97; N 6.32 0.72 4.13; Cu 6.32 -0.72 -4.35; Cu -6.32 -0.72 -4.38; Cu 0.00 -4.38 -6.42; Cu 3.79 -2.19 -6.42; Cu 3.79 2.19 -6.42; Ta 5.48 -0.74 5.55; N 1.27 3.64 6.97; N -3.79 0.72 6.98; N 3.79 -0.74 6.97; Cu 5.06 0.00 -6.42; Cu -5.06 0.00 -6.42; N 3.79 2.18 6.97; Ta 0.42 -0.74 8.46; Cu 1.26 0.73 -8.46; Cu 0.00 -1.46 -8.48; Cu -1.27 0.72 -8.48; Ta 0.43 2.18 8.46; Ta -2.11 0.71 8.46; Cu 0.00 2.92 -8.48; Cu -2.52 -1.46 -8.49; Cu 2.53 -1.46 -8.48; Ta 2.95 0.71 8.46; Ta -2.10 -2.20 8.46; Ta 2.95 -2.20 8.46; Ta 0.42 -3.67 8.46; Cu -3.79 0.73 -8.46; Cu 3.79 0.72 -8.48; Cu 2.52 2.92 -8.48; N 6.32 0.72 6.98; Ta -4.64 -0.74 8.46; N -1.26 -0.74 9.72; N 1.26 0.72 9.73; N -1.26 2.18 9.61; N 1.26 -2.20 9.61; Cu 5.05 -1.46 -8.48; Ta 5.48 -0.74 8.46; N 1.26 3.64 9.72; N 3.79 -0.74 9.72; N -3.79 0.72 9.73; N 3.79 2.18 9.61; Cu 6.32 0.73 -8.46; Cu -6.33 0.72 -8.48; Cu 0.00 1.43 -10.53; Cu 1.28 -0.72 -10.53; Cu -1.27 -0.74 -10.59; Cu 2.50 1.46 -10.53; Cu -0.02 -2.92 -10.53; Cu -2.55 1.46 -10.53; Cu -3.78 -0.72 -10.53; Cu -1.25 3.66 -10.53; Cu 1.26 3.64 -10.59; Cu 3.79 -0.74 -10.59; Cu 0.03 -0.06 11.28; Cu 1.21 2.18 11.28; Cu -2.50 0.03 11.28; Cu 2.56 0.03 11.28; Cu -1.32 -2.20 11.28; N 6.32 0.72 9.73; Cu -1.26 2.18 11.49; Cu -5.05 1.43 -10.53; Cu 1.26 -2.20 11.49; Cu 5.06 1.43 -10.53; Cu 3.74 -2.20 11.28; Cu 0.03 -4.35 11.28; Cu 3.79 2.18 11.49; Cu -5.03 -0.06 11.28; Cu 5.08 -0.06 11.28"}, "run_times": ["relaxations with the learned potential PET-MAD, which propose the guest's sites, 3 runs (108 to 147 atoms): 103 to 247 s each on 16 vCPUs (AMD EPYC, Intel Xeon).", "r²SCAN relaxation, 10 runs (108 to 147 atoms): 87 to 559 s each on 8 vCPUs (AMD EPYC).", "r²SCAN single point, with a search for lower electronic states, in the DFT code, 7 runs (108 to 148 atoms): 36 to 292 s each on one H200.", "PBEsol stresses of the perfect crystal, for its lattice, in the DFT code (1 atoms): 4 s on 16 vCPUs (AMD EPYC).", "PBEsol single point, with a search for lower electronic states, in the DFT code, 7 runs (108 to 148 atoms): 22 to 99 s each on one H200.", "RPBE stresses of the perfect crystal, for its lattice, in the DFT code (1 atoms): 5 s on 16 vCPUs (AMD EPYC).", "RPBE single point, with a search for lower electronic states, in the DFT code, 6 runs (108 to 148 atoms): 28 to 110 s each on one H200.", "RPBE single point, with a search for lower electronic states, in the DFT code (108 atoms): 30 s on one H100.", "r²SCAN single point, with a search for lower electronic states, in the DFT code, 2 runs (147 atoms): 60 to 184 s each on one H100.", "r²SCAN single point, with a search for lower electronic states, in the DFT code (147 atoms): 1,230 s on 16 vCPUs (Intel Xeon).", "r²SCAN relaxation, in which at least one calculation stopped for want of memory, 2 runs: 234 to 236 s each on 8 vCPUs (AMD EPYC).", "r²SCAN relaxation, 4 runs (147 atoms): 21 to 31 s each on one H200.", "r²SCAN relaxation (148 atoms): 25 s on one H100."]}